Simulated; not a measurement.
{"formula": "Sc10As3P3", "space_group": "P-62m", "property": "magnetic moments under pressure", "method": {"name": "r²SCAN, from cells of slightly less and more volume with the shape and atoms relaxed, at 0 K", "program": "dft", "known_error": "In our tests of r²SCAN on three strongly magnetic metals, the net moment's fall with pressure was within 12% of the measured one in two of them, but three times too small in YFe₂, and in 29 crystals whose d ln m/d ln V was 1 or more, another meta-GGA found no magnetic order in half, and typically differed by a factor of two in the rest."}, "caution": "The crystal's structure or ground state is in some doubt; see the notes after the results.", "values": {"log_moment_slope_with_log_volume": 1.49, "hydrostatic_bulk_modulus_GPa": 98.4}, "structure": {"cell": {"a": 7.829, "c": 5.628}, "sites": [["Sc", "3f", 0.2504, 0, 0], ["Sc", "3g", 0.7493, 0, 0.5], ["Sc", "4h", "1/3", "2/3", 0.2545], ["As", "3f", 0.614, 0, 0], ["P", "3g", 0.3823, 0, 0.5]], "relaxed_in": "r²SCAN", "starting_structure": "a calculated one from the Alexandria database"}, "ground_state": {"method": "r²SCAN", "program": "dft", "energy_above_hull_meV_per_atom": 22, "magnetic_order": "antiferromagnetic", "kind_of_order_is_decided_in_this_method": false}, "notes_on_the_results": {"notes": ["With 2% less and more volume (steps of 0.02 in ln V), and the shape and atoms relaxed, in the same magnetic order, the pressure changes by +2.05 and −1.89 GPa, which is a bulk modulus of 98.4 GPa. Each 1% of volume changes a by 0.28% and c by 0.43%.", "The integral of the spin density's size, which is 0.10 μB per atom, changes by −2.79% when squeezed and by +3.16% when stretched, so d ln m/d ln V is 1.49.", "The remaining notes are on the crystal's structure and ground state.", "The magnetic order is undecided, since the lowest states are too close to rank with confidence. DFT often gives a metal weak moments that the real one lacks, so this one's may not be real."]}, "run_times": {"this_property": ["r²SCAN relaxation in a fixed cell, 5 runs (16 atoms, 441 k-points, spin-polarised): from 58 s (1 step) to 1.8 min (3 steps) on 16 vCPUs (Intel Xeon), summing to 7.0 min."]}}